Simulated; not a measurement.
{"formula": "YMo2SbO9", "space_group": "C2/c", "property": "spin–orbit splittings at the band edges", "method": {"name": "r²SCAN with spin–orbit coupling", "program": "dft", "known_error": "In our tests on 11 semiconductors with no atom heavier than tellurium, r²SCAN's split-off energies were typically 5% under the measured ones (in Carrier and Wei, arXiv:cond-mat/0403409), while its gaps are usually too narrow, and its spin splittings have had only one test against measurement (Sakano et al., arXiv:1205.3005)."}, "notes": ["The bands, and so the gap, were made self-consistent with spin–orbit coupling, with no atom moved.", "The crystal has an inversion, which with time reversal keeps every level twofold, so no band's spins are split.", "Coordinates of k are in the reciprocal axes of the conventional cell.", "The remaining notes are on the crystal's structure and ground state.", "In a wide-gap oxide of Ti, V, Nb, Ta, Mo or W, the gap in r²SCAN is typically 0 to 15% below the measured edge of absorption, by our tests."], "structure": {"cell": {"a": 12.914, "b": 14.119, "c": 10.712, "beta": 123.86}, "sites": [["Y", "4e", 0, 0.1258, 0.25], ["Y", "4e", 0, 0.6714, 0.25], ["Mo", "8f", 0.1533, 0.1067, 0.0267], ["Mo", "8f", 0.2464, 0.1879, 0.6957], ["Sb", "8f", 0.135, 0.4822, 0.5343], ["O", "8f", 0.0182, 0.4416, 0.6011], ["O", "8f", 0.0806, 0.0147, 0.899], ["O", "8f", 0.0831, 0.2141, 0.9341], ["O", "8f", 0.1176, 0.263, 0.2729], ["O", "8f", 0.1343, 0.0883, 0.176], ["O", "8f", 0.1402, 0.1648, 0.5046], ["O", "8f", 0.1791, 0.269, 0.7549], ["O", "8f", 0.1876, 0.4085, 0.9231], ["O", "8f", 0.2133, 0.4232, 0.2013]], "relaxed_in": "r²SCAN", "starting_structure": "a calculated one from the Materials Project"}, "values": {"r²SCAN_gap_without_the_coupling_eV": 3.45, "r²SCAN_gap_with_the_coupling_eV": 3.44, "valence_top_at": "Γ", "conduction_bottom_at": "near k = (0.46, 0, 0.06)", "valence_spin_splitting_meV": 0, "valence_spin_splitting_coefficient_α_eV_Å": 0, "conduction_spin_splitting_meV": 0, "conduction_spin_splitting_coefficient_α_eV_Å": 0}, "ground_state": {"method": "r²SCAN", "program": "dft", "energy_above_hull_meV_per_atom": 0, "magnetic_order": "none"}, "notes_on_the_results": {"notes": ["Without the coupling, neither edge is a threefold level that lies clear of the other bands, so no split-off energy is given."]}, "run_times": {"this_property": ["r²SCAN+SOC single point with band energies (52 atoms, 18 k-points, with a search for the band edges over many further k-points): 68 s on 16 vCPUs (AMD EPYC)."]}}